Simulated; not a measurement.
{"formula": "Ca2CuAl4Ge2", "space_group": "I4/mmm", "property": "electric field gradients and quadrupole couplings", "method": {"name": "r²SCAN", "program": "dft", "known_error": "In our tests on 74 crystals, 83 quadrupole couplings of various elements lay typically 10% from the measured ones, and within 25% four times in five, though small ones can be far off."}, "notes": ["The gradients are for atoms at rest. Vzz is the tensor's principal value of largest size. A coupling is the size of eQVzz/h, for the isotope's tabulated quadrupole moment Q (Stone, IAEA, INDC(NDS)-0833, 2021)."], "caution": "Some of these results are doubtful; see the notes after them.", "structure": {"cell": {"a": 4.214, "c": 19.692}, "sites": [["Ca", "4e", 0, 0, 0.1878], ["Cu", "2a", 0, 0, 0], ["Al", "8g", 0, 0.5, 0.0678], ["Ge", "4e", 0, 0, 0.3466]], "relaxed_in": "r²SCAN", "starting_structure": "a calculated one, made by putting other elements into a structure from the Materials Project or the Crystallography Open Database and relaxing it with the learned potential PET-OMat"}, "values": {"sites": {"Ca": {"Vzz_1e21_V_per_m2": 0.81, "asymmetry": 0.0, "isotope": "43Ca", "quadrupole_coupling_size_MHz": 0.801, "highest_NQR_line_MHz": 0.172}, "Cu": {"Vzz_1e21_V_per_m2": 1.38, "asymmetry": 0.0, "Vzz_axis": "along c", "isotope": "63Cu", "quadrupole_coupling_size_MHz": 7.34, "highest_NQR_line_MHz": 3.67}, "Al": {"Vzz_1e21_V_per_m2": 2.31, "asymmetry": 0.35, "isotope": "27Al", "quadrupole_coupling_size_MHz": 8.18, "highest_NQR_line_MHz": 2.4}, "Ge": {"Vzz_1e21_V_per_m2": 1.02, "asymmetry": 0.0, "isotope": "73Ge", "quadrupole_coupling_size_MHz": 4.82, "highest_NQR_line_MHz": 0.803}}}, "ground_state": {"method": "r²SCAN", "program": "dft", "energy_above_hull_meV_per_atom": 29, "magnetic_order": "none"}, "notes_on_the_results": {"notes": ["By Löwdin's projections, Cu's d orbitals hold 9.65 electrons, and dxy + dx²−y² − (dxz + dyz)/2 − dz² is 0.00, with z along the axis of Vzz. These counts move charge from anions to cations, so they compare only between sites with like neighbours, and to about 0.03 electron. A positive imbalance makes Vzz more positive, but uneven p orbitals, which aren't counted, often outweigh it.", "At Ca, Al and Ge, a coarser mesh of k-points may change the gradient by up to a quarter, or by 0.04 × 10²¹ V/m² where it is small."]}, "run_times": {"this_property": ["r²SCAN single point with electric field gradients (9 atoms, 2,352 k-points): 11 s on 16 vCPUs (AMD EPYC).", "r²SCAN single point with electric field gradients (9 atoms, 1,125 k-points): 19 s on 4 vCPUs (AMD EPYC).", "r²SCAN single point (9 atoms, 576 k-points): 18 s on 4 vCPUs (AMD EPYC).", "Together these used 5.4 vCPU-minutes."]}}